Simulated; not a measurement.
{"material": "amorphous Sn₆₈In₃₂ oxide", "nominal_atomic_percent": {"In": 11.27, "O": 64.79, "Sn": 23.94}, "how_its_cells_were_made": "The learned potential PET-MAD-S 1.6 cooled 6 melts of about 100 atoms (starting temperature 3500 to 3800 K) at 77 to 83 K/ps, with its pressure corrected to DFT's, to 45% of their starting temperature, and then to 300 K in a few ps. VASP, in r²SCAN+rVV10 without spin, then relaxed each glass's atoms and volume at 0 K. Springs kept the hot anions from pairing. So fast a quench leaves more disorder than a real glass has, and the composition may really crystallise or unmix.", "cell": "Number 3 of 6. One cell's values scatter about the glass's.", "atoms_in_the_cell": {"In": 12, "O": 66, "Sn": 24}, "structure": {"method": "A learned potential's quench, last relaxed in r²SCAN+rVV10 by our DFT code.", "cubic_cell_side_angstrom": 10.921, "positions_angstrom": {"In": [[1.95, 10.04, 5.86], [2.54, 5.27, 7.0], [9.81, 2.96, 0.68], [7.39, 7.67, 1.07], [5.31, 6.58, 3.62], [6.38, 5.24, 6.47], [3.79, 9.53, 2.66], [10.29, 10.61, 9.35], [4.16, 6.23, 0.56], [6.67, 0.71, 4.59], [0.98, 5.0, 10.15], [9.85, 10.77, 5.75]], "O": [[2.33, 2.39, 3.34], [7.84, 2.86, 9.13], [10.75, 3.15, 7.07], [9.83, 5.98, 7.65], [3.37, 1.82, 0.23], [5.8, 2.28, 10.73], [3.69, 7.4, 2.35], [9.1, 7.32, 2.27], [2.98, 10.06, 9.27], [6.04, 10.62, 9.39], [4.97, 1.88, 5.23], [9.72, 1.68, 2.79], [7.77, 3.59, 0.91], [4.95, 2.25, 8.15], [2.45, 8.31, 7.22], [6.97, 0.43, 1.12], [5.9, 5.64, 1.78], [10.61, 10.13, 2.36], [6.4, 7.25, 5.59], [3.82, 6.94, 5.0], [8.18, 10.19, 3.82], [8.45, 9.08, 6.34], [5.54, 4.6, 4.46], [8.15, 6.09, 10.75], [4.15, 9.88, 5.93], [1.2, 6.32, 5.56], [5.63, 7.77, 0.11], [0.72, 0.62, 4.82], [5.11, 0.12, 3.14], [0.1, 9.04, 5.48], [4.54, 5.96, 7.29], [4.29, 10.29, 0.68], [9.36, 6.88, 4.87], [8.83, 9.26, 0.67], [8.01, 8.38, 9.19], [2.61, 0.85, 6.97], [2.75, 5.03, 3.41], [6.59, 8.12, 3.04], [2.2, 10.82, 1.9], [10.87, 7.03, 10.64], [10.7, 8.4, 8.31], [1.58, 6.19, 8.58], [2.84, 3.54, 6.05], [2.32, 9.04, 4.0], [9.26, 1.0, 0.08], [5.48, 8.52, 8.14], [2.27, 3.5, 8.82], [8.46, 0.17, 8.59], [7.33, 2.32, 3.46], [0.76, 9.5, 10.67], [10.09, 4.1, 9.74], [7.46, 5.26, 8.33], [3.19, 7.69, 10.3], [8.15, 4.04, 6.09], [0.66, 7.04, 2.61], [0.82, 2.24, 1.26], [8.61, 1.43, 5.56], [8.24, 4.76, 3.43], [4.82, 2.96, 2.43], [10.72, 4.09, 4.05], [5.03, 4.76, 10.09], [2.58, 4.73, 0.55], [10.81, 4.73, 1.47], [0.13, 0.2, 7.44], [6.43, 0.04, 6.59], [0.92, 1.18, 9.69]], "Sn": [[10.62, 8.38, 1.3], [7.22, 9.64, 7.89], [10.64, 7.37, 6.41], [1.63, 3.89, 2.18], [9.12, 3.95, 7.86], [9.29, 6.96, 9.32], [3.84, 3.32, 4.37], [9.02, 3.03, 4.46], [1.69, 8.19, 9.1], [2.23, 0.19, 10.85], [4.58, 0.81, 6.87], [4.4, 7.94, 6.61], [5.06, 1.19, 1.42], [4.71, 9.15, 9.96], [9.97, 5.75, 3.16], [7.03, 4.48, 10.16], [8.77, 0.0, 1.94], [1.2, 1.95, 7.8], [6.61, 3.94, 2.58], [0.82, 0.94, 2.91], [7.91, 8.25, 4.55], [7.36, 1.1, 10.06], [4.07, 3.03, 9.71], [2.19, 7.03, 3.88]]}}, "density": {"method": "The volume that VASP's r²SCAN+rVV10 gave after the learned potential's quench.", "known_error": "It was 4% from the measured density (root mean square) in 45 oxide glasses and dense films.", "g_per_cm3": 6.73}, "thermal_conductivity": {"method": "Calculated by the harmonic theory of Allen and Feldman, in r²SCAN+rVV10 without spin, by our plane-wave PAW DFT code. That relaxed the cell's atoms again at its volume, to 0.003 eV/Å, and found its force constants by perturbation theory, at 500 eV and Γ. They were interpolated to 4×4×4 wavevectors, with the long-ranged forces of the Born charges. A mode's diffusivity sums its couplings to the others by the heat flux, and we gave that sum's delta function a Gaussian's standard deviation of 1.1 meV, which is four spacings of the lower half of the modes. The modes have Bose–Einstein statistics, and the structure is frozen at every temperature. Anharmonicity, the long free paths of sound waves, any electrons' heat and a film's interfaces are left out.", "known_error": "It usually reads low, and it failed its check on films. For about 55 bulk oxide glasses at room temperature, it gave a median 0.8 of the measured value, and 0.65 to 1.1 for eight in ten. About a quarter of those were measured as diffusivities, which we multiplied by our own heat capacities. For 19 oxide and nitride films the median was 0.8 too, but that range was 0.5 to 1.6, and it predicted the changes between one laboratory's films no better than assuming none. In–Zn and In–Ga–Zn oxides read 0.45 to 0.75, and no oxide of Hf or Zr could be checked. Other temperatures are nearly unchecked, and the cold values can be much lower still, as Si₃N₄'s was at 100 K.", "at_300_k_w_per_m_k": 0.807, "along_x_y_and_z_at_300_k_w_per_m_k": [0.872, 0.771, 0.777], "by_temperature_w_per_m_k": {"100 K": 0.431, "150 K": 0.578, "200 K": 0.683, "250 K": 0.756, "300 K": 0.807, "400 K": 0.869, "500 K": 0.903, "600 K": 0.923}}, "dielectric_response": {"method": "Perturbation theory in r²SCAN+rVV10 by our DFT code, on a shifted 2×2×2 mesh, with the ions' part from the harmonic modes at Γ. One soft mode can dominate that part in a cell.", "known_error": "These weren't themselves checked against measurements. In 356 oxide cells both constants were a median 2% above those of a method in VASP, whose static constant erred by about 25% against measured oxides. That one was 1.6 to 1.8 times too high for five of nine films with much La or Zr, and only 0.4 to 0.6 of the four highest measured constants, those of Nb₂O₅, SrTa₂O₆, LaLuO₃ and a bismuth borate.", "electronic_dielectric_constant": 4.38, "static_dielectric_constant": 15.2, "mean_born_charges_e": {"In": 3.36, "O": -2.1, "Sn": 4.1}}, "run_times": ["r²SCAN+rVV10 relaxation, perturbation theory with a field and Allen–Feldman sums in our DFT code (102 atoms): 705 s on 16 vCPUs (AMD EPYC)."]}